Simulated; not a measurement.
{"material": "amorphous SiO₂/largely crystalline HfO₂ with an oxide layer of 75% Lu and 25% Zr", "family": "dipole layers between amorphous silica and largely crystalline hafnia", "design": {"dopant": "Lu", "codopant": "Zr", "share": 25}, "added_cations_1e14_per_cm2": {"Lu": 5.44, "Zr": 1.81}, "method": "Learned potentials made this structure. NEP89 quenched the two films, and PET-MAD relaxed them, and then, with every mass set to 25 u, melted the middle of the stack at 5000 K, held it at 3200 K for 4.5 ps, cooled it to 1400 K in 9 ps and then to 100 K, and relaxed it. r²SCAN at 500 eV (PAW, Γ point, dipole correction) then relaxed it for up to 12 steps, towards 0.12 eV/Å. Atoms tagged 0 stayed where the potentials put them, and those tagged 2 moved as one body. The undoped stacks' and crystalline oxides' values were calculated beforehand in the DFT code, with the same PAW files. A threshold shift is the vacuum step of a blank, which is the same stack with a layer of HfO₂, less this stack's.", "check_against_measurements": "This method missed its check: for six elements, differences between mean shifts were 0.32 V off, where 0.25 was allowed and predicting no change gives 0.44. That supports a large change's direction, and not its size. The other quantities are unchecked. No measured shift was compared for Lu. No measured shift was compared for Zr.", "limits": "There is no silicon channel, gate metal or fixed charge, and the layer was put at the interface by hand. The potentials have no explicit long-range electrostatics. PET-MAD's energies favour large dipoles more than r²SCAN's do, so it probably exaggerates differences between layers. The slab's free faces can set its gap. The melt's height is fixed by an assumed volume for each oxide, which the added thickness mostly repeats.", "note": "This is one small glass. Its step scatters from glass to glass by 0.6 to 1.2 V, depending on the layer, so only the mean of many is a prediction. A state's shares are as the DFT code divides it among the atoms, and another division would give other shares.", "zero_of_the_shifts": "The blank only adds HfO₂ to HfO₂, which should shift nothing, yet its vacuum step lies 0.26 ± 0.05 V from that of the stack with no layer, for an unknown cause. So the zero of these shifts is unsure by about that much, and those from the blank were mostly more negative than the measured ones. This layer's mean shift is negative from the blank and positive from the stack with no layer, so the calculation doesn't show which way it moves a threshold.", "threshold_shift_of_all_cells_V": {"mean": -0.255, "standard_error": 0.071, "cells": 127, "mean_from_the_stack_with_no_layer": 0.009}, "r2SCAN": {"vacuum_step_hafnia_less_silica_eV": -0.976, "slab_gap_eV": 4.398, "highest_filled_state_shares": {"O": 0.94, "Si": 0.01, "Hf": 0.02, "Zr": 0.0, "Lu": 0.02}, "lowest_empty_state_shares": {"O": 0.4, "Si": 0.0, "Hf": 0.6, "Zr": 0.0, "Lu": 0.0}, "threshold_shift_V": -0.664, "largest_force_left_eV_per_angstrom": 0.098, "dopants": {"Lu": {"effective_coordination_number": 5.78, "oxygen_bond_angstrom": 2.243, "share_of_its_oxygens_on_Si": 0.4, "share_of_its_oxygens_on_Hf": 0.7}, "Zr": {"effective_coordination_number": 4.19, "oxygen_bond_angstrom": 2.02, "share_of_its_oxygens_on_Si": 0.33, "share_of_its_oxygens_on_Hf": 0.78}}, "Si_O_Si_bridges": 40, "oxygens_on_one_Si": 16, "O_O_bonds": 0}, "HSE06_on_that_structure": {"vacuum_step_hafnia_less_silica_eV": -1.06, "slab_gap_eV": 5.489}, "structure_from_the_learned_potentials": {"cell_angstrom": [10.5, 10.5, 29.0], "elements": "O O Si O Si O Si O O O O Si O Si O O Si O O O O O O Si O O O O Si O O O Si Si Si O O Si O O Si O Si O O Si Si O O Si O Si Si O Si Si O O O O O O O O O O O Si O O Si Si O O Hf Hf O O O Hf Hf O O O O Hf Hf O Hf O Hf Hf O O O O O O O Hf Hf O O O O O O O O O Hf Hf O O O Hf Hf O O Hf O Hf O O O O Hf O Hf Hf O Hf Hf O O O O O Hf O Hf O O O Zr O O O O O Lu Lu O O O O O Zr O Lu Lu O O Lu Lu", "tags": "000011001110110101010000001100001000010110110011101011110100011001001010111221221112122122212111212211112111122112121222212221112221122212121221111111111111111111111", "positions_angstrom": [[2.664, 7.051, 7.412], [5.564, 3.476, 7.883], [6.219, 0.589, 6.913], [2.446, 10.055, 8.823], [4.801, 4.152, 15.087], [8.586, 2.004, 10.133], [6.163, 3.412, 6.382], [1.375, 8.033, 5.379], [8.208, 10.224, 10.459], [6.719, 6.964, 10.039], [1.082, 5.902, 11.389], [8.824, 4.387, 7.2], [5.047, 4.297, 13.486], [4.926, 10.018, 14.407], [7.292, 1.156, 8.025], [9.385, 6.704, 9.734], [5.41, 6.345, 5.889], [4.049, 7.028, 9.789], [6.736, 7.254, 5.58], [0.172, 0.069, 9.896], [0.376, 8.959, 7.63], [8.032, 5.595, 7.88], [9.531, 3.603, 8.441], [0.558, 3.048, 8.463], [3.46, 4.846, 8.461], [6.916, 9.828, 6.178], [4.496, 5.788, 15.372], [5.128, 0.311, 12.939], [0.179, 8.973, 6.032], [4.008, 6.889, 5.195], [3.392, 2.081, 8.483], [5.607, 4.732, 5.565], [2.788, 2.314, 10.689], [7.649, 8.38, 6.37], [3.836, 6.4, 8.338], [9.908, 4.815, 6.06], [5.872, 1.86, 5.916], [9.506, 0.765, 10.776], [5.21, 6.528, 7.488], [1.078, 8.124, 9.979], [9.168, 4.722, 14.912], [7.77, 8.082, 7.981], [5.315, 7.484, 10.74], [5.23, 0.417, 15.75], [9.162, 8.438, 5.733], [3.307, 0.58, 7.861], [7.964, 6.824, 8.974], [7.878, 5.695, 14.783], [2.423, 2.903, 12.142], [0.934, 4.253, 5.954], [3.398, 3.435, 15.452], [4.21, 3.451, 8.747], [7.401, 0.967, 9.678], [7.101, 7.744, 16.823], [0.967, 9.438, 9.065], [4.922, 0.169, 11.339], [0.987, 2.714, 5.333], [4.052, 3.412, 10.39], [1.383, 4.032, 7.484], [1.86, 5.415, 5.321], [4.829, 0.07, 7.609], [1.369, 2.768, 9.879], [10.146, 1.394, 12.104], [2.594, 0.757, 6.406], [7.766, 3.491, 6.401], [9.71, 4.535, 13.314], [0.278, 0.039, 5.525], [2.464, 6.873, 5.792], [5.139, 9.101, 10.912], [0.528, 1.597, 7.714], [0.111, 7.078, 10.758], [1.073, 1.298, 6.184], [5.738, 8.632, 14.338], [2.095, 3.323, 19.829], [8.668, 5.439, 19.703], [2.341, 8.76, 23.384], [0.87, 8.763, 21.991], [1.802, 4.75, 13.676], [8.841, 8.771, 21.784], [2.343, 1.758, 23.384], [8.904, 8.809, 19.663], [9.749, 8.44, 17.833], [10.042, 7.022, 20.153], [1.195, 0.011, 23.805], [9.931, 0.007, 20.196], [2.342, 5.256, 23.382], [10.258, 3.509, 22.269], [2.353, 7.164, 19.63], [7.595, 5.261, 23.368], [3.64, 7.009, 23.754], [5.005, 7.01, 22.279], [3.329, 1.624, 19.708], [3.638, 0.009, 23.759], [5.906, 3.612, 16.129], [2.136, 7.226, 13.963], [1.112, 10.465, 16.207], [8.842, 1.76, 21.786], [2.083, 7.534, 16.659], [0.873, 5.259, 21.986], [5.002, 0.01, 22.281], [3.341, 5.289, 19.623], [6.914, 2.094, 18.691], [7.536, 7.261, 19.632], [9.953, 7.636, 12.125], [3.587, 8.764, 21.798], [4.252, 1.823, 17.915], [7.062, 4.98, 18.622], [4.694, 3.55, 20.039], [4.81, 0.106, 20.143], [6.117, 8.761, 21.985], [5.006, 3.509, 22.278], [0.604, 3.561, 18.498], [9.633, 3.496, 20.128], [6.119, 1.758, 21.992], [9.915, 5.223, 18.201], [10.26, 7.01, 22.267], [3.55, 8.837, 19.69], [8.892, 7.013, 23.737], [6.449, 0.008, 23.803], [7.594, 8.762, 23.37], [8.845, 5.262, 21.784], [6.005, 6.955, 18.339], [1.195, 3.51, 23.805], [8.89, 0.013, 23.747], [3.591, 1.757, 21.798], [9.732, 1.941, 18.094], [0.395, 6.424, 13.433], [10.486, 5.611, 15.442], [7.596, 1.759, 23.374], [10.257, 0.013, 22.271], [3.639, 3.506, 23.754], [1.701, 8.791, 15.232], [8.613, 1.515, 19.635], [6.119, 5.261, 21.984], [6.45, 3.514, 23.8], [1.197, 7.008, 23.8], [4.814, 6.941, 20.158], [8.89, 3.512, 23.74], [10.178, 1.493, 16.14], [3.591, 5.256, 21.798], [5.701, 3.561, 18.118], [0.873, 1.761, 21.989], [6.451, 7.012, 23.798], [3.453, 0.842, 10.927], [0.579, 2.985, 13.042], [10.259, 8.205, 14.792], [9.196, 3.228, 15.536], [1.0, 1.93, 14.56], [4.88, 8.72, 18.179], [2.386, 10.42, 19.303], [2.323, 5.464, 15.734], [3.382, 4.985, 12.261], [7.634, 10.2, 19.036], [3.268, 9.96, 14.598], [4.612, 5.405, 18.075], [5.943, 1.052, 10.391], [8.689, 0.076, 16.04], [8.76, 8.643, 16.103], [1.971, 5.095, 17.982], [0.783, 6.932, 18.236], [6.023, 6.581, 14.108], [1.375, 2.503, 17.039], [5.062, 6.647, 12.105], [2.904, 1.412, 15.94], [5.852, 0.196, 17.864]]}, "structure_after_r2SCAN": {"cell_angstrom": [10.5, 10.5, 29.0], "elements": "O O Si O Si O Si O O O O Si O Si O O Si O O O O O O Si O O O O Si O O O Si Si Si O O Si O O Si O Si O O Si Si O O Si O Si Si O Si Si O O O O O O O O O O O Si O O Si Si O O Hf Hf O O O Hf Hf O O O O Hf Hf O Hf O Hf Hf O O O O O O O Hf Hf O O O O O O O O O Hf Hf O O O Hf Hf O O Hf O Hf O O O O Hf O Hf Hf O Hf Hf O O O O O Hf O Hf O O O Zr O O O O O Lu Lu O O O O O Zr O Lu Lu O O Lu Lu", "tags": "000011001110110101010000001100001000010110110011101011110100011001001010111221221112122122212111212211112111122112121222212221112221122212121221111111111111111111111", "positions_angstrom": [[2.664, 7.051, 7.412], [5.564, 3.476, 7.883], [6.219, 0.589, 6.913], [2.446, 10.055, 8.823], [4.566, 4.084, 14.992], [8.578, 1.973, 10.125], [6.163, 3.412, 6.382], [1.375, 8.033, 5.379], [8.171, 10.19, 10.426], [6.703, 6.96, 10.048], [1.016, 5.854, 11.339], [8.824, 4.387, 7.2], [4.803, 4.19, 13.407], [4.757, 10.008, 14.348], [7.292, 1.156, 8.025], [9.384, 6.705, 9.686], [5.41, 6.345, 5.889], [4.044, 7.023, 9.792], [6.736, 7.254, 5.58], [0.155, 0.031, 9.888], [0.376, 8.959, 7.63], [8.032, 5.595, 7.88], [9.531, 3.603, 8.441], [0.558, 3.048, 8.463], [3.46, 4.846, 8.461], [6.916, 9.828, 6.178], [4.294, 5.737, 15.279], [4.996, 0.333, 12.917], [0.179, 8.973, 6.032], [4.008, 6.889, 5.195], [3.392, 2.081, 8.483], [5.607, 4.732, 5.565], [2.769, 2.32, 10.696], [7.649, 8.38, 6.37], [3.836, 6.4, 8.338], [9.908, 4.815, 6.06], [5.872, 1.86, 5.916], [9.473, 0.71, 10.757], [5.21, 6.528, 7.488], [1.11, 8.094, 9.954], [9.024, 4.671, 14.853], [7.77, 8.082, 7.981], [5.299, 7.485, 10.76], [4.908, 0.422, 15.696], [9.162, 8.438, 5.733], [3.307, 0.58, 7.861], [7.945, 6.822, 8.972], [7.809, 5.742, 14.688], [2.355, 2.892, 12.136], [0.934, 4.253, 5.954], [3.159, 3.408, 15.466], [4.21, 3.451, 8.747], [7.381, 0.954, 9.674], [6.564, 7.428, 16.475], [0.977, 9.421, 9.062], [4.88, 0.173, 11.313], [0.987, 2.714, 5.333], [4.025, 3.416, 10.388], [1.383, 4.032, 7.484], [1.86, 5.415, 5.321], [4.829, 0.07, 7.609], [1.355, 2.766, 9.873], [10.087, 1.313, 12.103], [2.594, 0.757, 6.406], [7.766, 3.491, 6.401], [9.564, 4.496, 13.252], [0.278, 0.039, 5.525], [2.464, 6.873, 5.792], [5.127, 9.109, 10.892], [0.528, 1.597, 7.714], [0.104, 7.068, 10.704], [1.073, 1.298, 6.184], [5.76, 8.736, 14.291], [1.408, 3.212, 19.692], [8.032, 5.316, 19.452], [1.658, 8.615, 23.134], [0.187, 8.618, 21.74], [1.628, 4.705, 13.642], [8.158, 8.626, 21.533], [1.66, 1.613, 23.133], [8.312, 8.661, 19.391], [9.134, 8.285, 17.545], [9.411, 6.881, 19.882], [0.512, -0.134, 23.554], [9.318, -0.142, 19.956], [1.659, 5.111, 23.131], [9.576, 3.364, 22.018], [1.665, 7.01, 19.408], [6.912, 5.117, 23.118], [2.957, 6.864, 23.503], [4.322, 6.866, 22.028], [2.586, 1.488, 19.461], [2.956, -0.136, 23.509], [5.659, 3.543, 16.034], [1.962, 7.132, 13.906], [0.833, 10.372, 15.972], [8.159, 1.616, 21.536], [1.754, 7.487, 16.628], [0.19, 5.114, 21.735], [4.32, -0.135, 22.03], [2.698, 5.162, 19.417], [6.286, 1.98, 18.637], [6.911, 7.164, 19.303], [9.926, 7.651, 12.044], [2.904, 8.619, 21.548], [3.68, 1.695, 17.762], [6.363, 4.856, 18.514], [4.017, 3.427, 19.828], [4.14, -0.043, 19.894], [5.434, 8.616, 21.734], [4.323, 3.364, 22.027], [-0.006, 3.419, 18.281], [9.014, 3.354, 19.878], [5.436, 1.614, 21.741], [9.249, 5.062, 17.939], [9.577, 6.866, 22.016], [2.891, 8.644, 19.428], [8.209, 6.869, 23.486], [5.766, -0.137, 23.552], [6.911, 8.617, 23.119], [8.162, 5.117, 21.533], [5.396, 6.79, 18.016], [0.512, 3.366, 23.554], [8.207, -0.132, 23.496], [2.908, 1.612, 21.547], [9.153, 1.794, 17.826], [0.207, 6.367, 13.378], [10.329, 5.541, 15.43], [6.914, 1.614, 23.124], [9.574, -0.132, 22.021], [2.956, 3.361, 23.503], [1.471, 8.687, 15.134], [8.048, 1.389, 19.385], [5.436, 5.117, 21.733], [5.767, 3.369, 23.549], [0.514, 6.863, 23.549], [4.151, 6.781, 19.899], [8.207, 3.367, 23.489], [9.856, 1.317, 15.967], [2.908, 5.111, 21.547], [5.081, 3.405, 17.963], [0.19, 1.616, 21.738], [5.768, 6.867, 23.547], [3.42, 0.841, 10.887], [0.473, 2.977, 12.977], [10.012, 8.056, 14.7], [9.004, 3.175, 15.451], [0.804, 1.955, 14.524], [4.302, 8.56, 17.953], [1.725, 10.242, 19.103], [2.127, 5.41, 15.734], [3.216, 5.051, 12.24], [7.099, 10.077, 18.72], [3.111, 9.768, 14.477], [3.93, 5.239, 17.805], [5.923, 1.057, 10.387], [8.433, -0.112, 15.672], [8.294, 8.47, 15.747], [1.352, 4.928, 17.786], [0.145, 6.757, 17.912], [5.886, 6.623, 14.227], [1.012, 2.183, 17.108], [5.009, 6.684, 12.138], [2.579, 1.347, 15.8], [5.231, 0.063, 17.85]]}, "run_times": ["melt and quench of 2 cells with the learned potential PET-MAD, 64 runs (165 atoms): 2,137 to 4,841 s each on 4 vCPUs (AMD EPYC, Intel Xeon).", "r²SCAN relaxation, 127 runs (165 atoms): 140 to 736 s each on 16 vCPUs (AMD EPYC, Intel Xeon).", "HSE06 single point, 4 runs (165 atoms): 404 to 910 s each on 16 vCPUs (AMD EPYC, Intel Xeon)."]}